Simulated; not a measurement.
{"formula": "Mg3V2O8", "space_group": "Cmce", "property": "effective masses", "method": {"name": "r²SCAN without spin–orbit coupling or phonons, as the bare bands' conductivity masses, averaged over each edge's carriers at 300 K", "program": "The DFT code and BoltzTraP2 26.3.1"}, "notes": ["A carrier's mass is the harmonic mean over directions.", "The distance to the next band is the least at one k-point, among the states within 0.1 eV of the edge.", "Coordinates of k are in the reciprocal axes of the conventional cell.", "The remaining notes are on the crystal's structure and ground state.", "In our tests on thirteen oxides of pentavalent V, the gap in r²SCAN was from 13% narrower than the measured one to 30% wider, and more often wider."], "caution": "Some of these results are doubtful; see the notes after them.", "values": {"electron_mass_mₑ": 7.6, "electron_masses_by_direction_mₑ": {"along c": 4.5, "along a": 8.5, "along b": 18}, "electron_density_of_states_mass_mₑ": 11, "effective_density_of_conduction_states_at_300_K_per_cm3": 8.5e+20, "conduction_bottom_at": "near k = (0.16, 0.95, 0)", "distance_to_the_next_conduction_band_eV": 0.0, "hole_mass_mₑ": 4.3, "hole_masses_by_direction_mₑ": {"along c": 3.2, "along a": 3.9, "along b": 8.0}, "hole_density_of_states_mass_mₑ": 4.2, "effective_density_of_valence_states_at_300_K_per_cm3": 2.2e+20, "valence_top_at": "zone-boundary point k = (0, 1, 0)", "distance_to_the_next_valence_band_eV": 0.08}, "structure": {"cell": {"a": 6.031, "b": 11.438, "c": 8.29}, "sites": [["Mg", "4a", 0, 0, 0], ["Mg", "8e", 0.25, 0.1357, 0.25], ["V", "8f", 0, 0.1203, 0.6198], ["O", "8f", 0, 0.0025, 0.2459], ["O", "8f", 0, 0.2481, 0.7264], ["O", "16g", 0.2286, 0.1176, 0.5011]], "relaxed_in": "r²SCAN", "starting_structure": "a calculated one from the Materials Project"}, "ground_state": {"method": "r²SCAN", "program": "dft", "energy_above_hull_meV_per_atom": 0, "magnetic_order": "none"}, "notes_on_the_results": {"notes": ["The conduction band comes within 0.02 eV of its bottom at the zone-boundary point k = (0, 1, 0) too.", "The remaining notes are on the crystal's structure and ground state.", "Learned potentials relaxed some other structures of this formula and put them higher, and DFT didn't calculate them, so one may still be lower."], "on_the_method": {"known_error": "We have no test on bands as narrow as its electrons' and holes', whose masses depend strongly on the functional, and whose real carriers often hop as small polarons."}}, "run_times": {"this_property": ["r²SCAN single point with band energies, 5 runs (26 atoms, 45 k-points): from 8 s (bands at 45 k-points) to 39 s (bands at 320 k-points) on 16 vCPUs, summing to 2.0 min.", "r²SCAN single point with band energies (26 atoms, 45 k-points, bands at 1 k-point): 9 s on 4 vCPUs (AMD EPYC).", "BoltzTraP2, band interpolation and Boltzmann transport (26 atoms, 14 bands, 427 irreducible k-points): 8 s on 4 vCPUs (AMD EPYC).", "Together these used 34 vCPU-minutes."]}}